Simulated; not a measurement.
{"what": "The least recoil energy that knocks Hf off a surface, as in sputtering and in the ion step of plasma atomic layer etching", "surface": "a rearranged form of bare monoclinic HfO₂(001), then modified (O replaced by S: 12 in the cell, or 11.4 per nm²)", "kick": "It's given to the Hf atom, along the outward normal.", "series": "Other records change the material, its ending, the modifier, its coverage, the kicked atoms or the angle.", "method": "Born–Oppenheimer molecular dynamics in plane-wave PAW DFT, with r²SCAN in VASP, a cutoff of 400 eV and no dipole correction. It has Γ alone, Gaussian smearing of 0.08 eV, whose free energy it follows, and the PAW files Hf_pv, O and S.", "search": "The kicked atoms are given one common velocity, and the rest start still, at 0 K. Velocity Verlet moves them on VASP's forces, with no thermostat and a time step that keeps each move under about 0.1 Å. As bonds stretch, the electrons are solved again from spin-polarised starts, and a lower state is taken. A trial near the threshold then goes back to about where that state became the lower. The energy that it still gains is added to the outward motion of the kicked atoms and their ligands. A trial ends once the leading atom has turned back, or has come clear, with whatever it carries, by 2.5 Å more than the covalent radii's sum and at least 4 Å, or by 0.8 Å less once it's over the whole slab and pulled by under 0.2 eV/Å. One that does neither in 1.6 ps or 700 steps, or that nears the slab's next image, counts as not leaving. One that is clear counts as leaving if it has energy to spare. That is its kinetic energy along the normal, less the binding that remains and the numerical drift of the total energy, of which a hot molecule, or one with atoms that weren't kicked, is charged only its rise's share. The binding comes from the slab and the fragment calculated apart, each neutral and as it stands. Kicks are tried until one that takes it off and one that doesn't lie within 6%. That assumes that a stronger kick never does less, which can fail where the atom runs into others or can take them with it. Where that seemed likely, a weaker kick was tried too.", "limits": "This is one site and one direction, and counts only the first flight. What leaves is taken to be neutral, and the electrons stay in their lowest state that was found. Their total spin is free to change, which a real flight may be too quick for, and would then cost more. There are no vibrations, which would spread the threshold, and no spin–orbit coupling, which would lower it for a heavy open-shell atom. It isn't the ion energy at which sputtering begins, since an ion passes on only part of its energy, and that has to be turned outwards.", "check_against_measurements": "Three thresholds in r²SCAN were checked against electron-beam damage. A threshold's largest part is the energy to free an atom, which was checked by 24 elements' cohesive energies, without zero-point or spin–orbit terms. In r²SCAN those are a mean of 0.36 eV (6%) off, and the differences between elements 0.51 eV (25%), of which 94% have the right sign. The three thresholds meet the marks that were set beforehand, and those differences miss theirs, of 20%. Neither check has a surface of this sort, so it's unchecked.", "slab": "Hf₃₂O₅₂S₁₂, over 106 Å². The slab was cut from the bulk crystal, with 4 trilayers, of which the lowest is held. Its back is bare and relaxed. All that, and any count in its name, describes the surface as it was first made. A further search with nothing added, on learned potentials and then in DFT, found a rearranged form, which is the start here. Its energy against the first, in eV a cell, is -0.35 in r²SCAN+rVV10, -0.07 in RPBE and -0.15 in rev-vdW-DF2. Back bonds broken: 2 Hf–O. New ones: 2 Hf–O. A real surface needn't have this form. The modified layer is the lowest, in r²SCAN+rVV10 in our DFT code, of those that learned potentials proposed after 13,944 trial structures. A plasma leaves a layer that is less ordered, and often thicker. Its lattice is r²SCAN+rVV10's, from our DFT code. Its free atoms were relaxed in r²SCAN in VASP, to a largest force of 0.04 eV/Å.", "threshold_in_r²SCAN": {"eV": 20.6, "between_eV": [20.19, 21.3], "found": "where the spare energy vanishes, by interpolation", "the_Hf_leaves_just_above_it_as": "HfS₂"}, "the_kicked_atoms": {"about": "In r²SCAN, before the kick. Bonds are judged by distance, up to 1.25 times the covalent radii's sum, but none is counted between a compound's cations, and only one for an H on a non-metal. Bader's charges scatter by about 0.1 e between like atoms.", "kicked_mass_Da": 178.5, "depth_of_the_Hf_under_the_highest_atom_Å": 1.36, "bonds_to_the_rest_Å": {"Hf–O": [2.1, 2.14], "Hf–S": [2.48, 2.6, 2.64, 2.65, 2.72]}, "in_the_way": "Going straight, a kicked Hf would pass 2.25 Å from S 87. They're 2.60 Å apart at rest, and their covalent radii sum to 2.80. So it probably has to squeeze past, and the threshold may not be a measure of its bonds alone.", "Bader_charges_e": {"the_kicked_Hf": 2.3, "mean_of_the_atoms_that_hold_it": {"O": -1.3, "S": -1.1}}, "the_slab's_gap_on_these_k_points_eV": 2.19}, "frozen_removal_energy": {"about": "The energy to take the kicked atoms far away with every atom frozen, theirs and the slab's, as single points on the r²SCAN structure. The slab and the free atoms are each neutral, and each the lowest that a few starting spins led to. The other methods start from r²SCAN's electronic states, and only rVV10 has long-range dispersion. Nothing relaxes, so it's more than a desorption energy.", "eV": {"r²SCAN": 17.71, "r²SCAN+rVV10": 18.05, "PBEsol": 17.85, "RPBE": 15.88, "HSE06": 18.0}, "the_methods": "agree that it costs energy", "spread_eV": 2.17, "spread_%_of_r²SCAN's": 12.2, "moments_in_r²SCAN_μB": {"free Hf": 2, "the slab that is left": 4.0}}, "trials_in_r²SCAN": [{"kick_eV": 17.16, "outcome": "the Hf turned back", "after_fs": 258, "steps_calculated": 104, "highest_rise_Å": 4.63, "drift_of_the_total_energy_%_of_the_kick": 1.8}, {"kick_eV": 20.19, "outcome": "HfS₂ comes clear, but would fall back", "after_fs": 396, "steps_calculated": 175, "highest_rise_Å": 6.2, "kinetic_energy_along_the_normal_eV": 0.08, "binding_that_remains_eV": 0.15, "spare_eV": -0.23, "drift_of_the_total_energy_%_of_the_kick": 2.1}, {"kick_eV": 21.3, "outcome": "HfS₂ leaves", "after_fs": 346, "steps_calculated": 157, "highest_rise_Å": 6.42, "kinetic_energy_along_the_normal_eV": 0.56, "binding_that_remains_eV": 0.08, "spare_eV": 0.35, "drift_of_the_total_energy_%_of_the_kick": 1.4}, {"kick_eV": 25.1, "outcome": "HfS₃ leaves", "after_fs": 215, "steps_calculated": 106, "highest_rise_Å": 6.11, "kinetic_energy_along_the_normal_eV": 5.68, "binding_that_remains_eV": 0.29, "spare_eV": 5.26, "gained_by_changes_of_spin_state_eV": 0.04, "drift_of_the_total_energy_%_of_the_kick": 0.8}], "the_slowest_flight_that_left": {"about": "In r²SCAN, after the kick of 21.3 eV. The rise, the kinetic energy and the pull are along the normal, for the centre of mass of the kicked atoms with any ligands that hung on them, less any that have broken away. Their moment is that within the PAW spheres, which hold only part of it.", "columns": ["fs", "rise_Å", "kinetic_energy_eV", "the_cell's_potential_energy_eV", "pull_back_eV_per_Å", "moment_μB"], "rows": [[10.59, 0.5, 19.84, 1.41, 4.95, 0.0], [22.62, 1.04, 17.06, 3.47, 4.58, 0.0], [35.52, 1.58, 15.14, 4.67, 2.92, 0.0], [46.81, 2.02, 13.86, 5.96, 2.93, 0.0], [61.08, 2.56, 12.16, 7.21, 3.43, 0.0], [73.75, 3.0, 10.46, 7.98, 4.33, 0.0], [89.97, 3.51, 7.94, 8.97, 5.24, 0.0], [108.99, 4.02, 5.77, 11.51, 2.43, 0.0], [129.56, 4.51, 4.36, 13.43, 5.64, 0.0], [161.64, 5.0, 0.68, 14.06, 6.99, 0.0], [260.75, 5.5, 0.65, 12.59, 0.45, 0.0], [319.02, 6.03, 1.47, 14.32, -2.66, 0.0]], "hardest_pull_eV_per_Å": 8.21, "at_a_rise_of_Å": 4.84, "as_HfS₂_comes_clear": {"angle_from_the_normal_deg": 50, "kinetic_energy_of_its_sideways_motion_eV": 0.77, "kinetic_energy_of_its_rotation_and_vibration_eV": 4.19, "kinetic_energy_of_the_slab_eV": 2.97, "largest_move_of_an_atom_of_the_slab_Å": 1.51}}, "least_energy_of_a_particle_that_could_give_the_kick": {"about": "By the kinematics of one elastic head-on collision, from the r²SCAN threshold. They hold only for one direct hit from behind the atom, as by an electron that has crossed a thin foil, and aren't thresholds for a plasma's ions.", "an_ion_eV": {"He": 240.0, "Ne": 56.5, "Ar": 34.5, "Kr": 23.7, "Xe": 21.1}, "an_electron_keV": 895.0}, "tests_of_the_method": {"The frozen removal energy in r²SCAN on a shifted 2×2 mesh": {"eV": 17.83, "difference_eV": 0.11, "difference_%": 0.6}}, "structure": {"about": "In Å, with atoms counted from 0.", "cell": [[10.179, 0.0, 0.0], [0.0, 10.368, 0.0], [0.0, 0.0, 24.6]], "symbols": ["O", "O", "O", "O", "O", "O", "O", "O", "Hf", "Hf", "Hf", "Hf", "Hf", "Hf", "Hf", "Hf", "O", "O", "O", "O", "O", "O", "O", "O", "O", "O", "O", "O", "O", "O", "O", "O", "Hf", "Hf", "Hf", "Hf", "Hf", "Hf", "Hf", "Hf", "O", "O", "O", "O", "O", "O", "O", "O", "O", "O", "O", "O", "O", "O", "O", "Hf", "Hf", "Hf", "Hf", "Hf", "Hf", "Hf", "O", "O", "O", "O", "O", "O", "Hf", "Hf", "Hf", "Hf", "O", "O", "S", "S", "S", "O", "Hf", "O", "O", "O", "Hf", "Hf", "O", "S", "S", "S", "S", "S", "S", "S", "Hf", "Hf", "S", "S"], "positions": [[4.043, 3.686, 2.0], [4.043, 8.87, 2.0], [9.132, 3.686, 2.0], [9.132, 8.87, 2.0], [1.29, 1.035, 2.263], [1.29, 6.219, 2.263], [6.38, 1.035, 2.263], [6.38, 6.219, 2.263], [2.806, 4.949, 2.895], [2.806, 10.134, 2.895], [7.896, 4.949, 2.895], [7.896, 10.134, 2.895], [0.106, 2.399, 3.099], [0.106, 7.583, 3.099], [5.196, 2.399, 3.099], [5.196, 7.583, 3.099], [1.55, 3.67, 3.667], [1.55, 8.854, 3.667], [6.64, 3.67, 3.667], [6.64, 8.854, 3.667], [3.633, 1.3, 3.998], [3.633, 6.484, 3.998], [8.723, 1.3, 3.998], [8.723, 6.484, 3.998], [3.913, 3.975, 4.595], [3.915, 9.16, 4.583], [9.005, 3.976, 4.583], [9.002, 9.159, 4.595], [0.893, 1.571, 4.965], [0.891, 6.761, 4.966], [5.981, 1.577, 4.966], [5.983, 6.755, 4.965], [2.463, 2.801, 5.458], [2.454, 8.008, 5.467], [7.543, 2.823, 5.467], [7.553, 7.985, 5.458], [4.769, 0.224, 5.807], [4.755, 5.422, 5.822], [9.844, 0.238, 5.822], [9.858, 5.408, 5.807], [1.172, 4.084, 6.363], [1.181, 9.306, 6.365], [6.271, 4.122, 6.366], [6.261, 9.269, 6.363], [3.242, 1.305, 6.684], [3.247, 6.532, 6.691], [8.336, 1.348, 6.691], [8.331, 6.49, 6.684], [3.545, 3.854, 7.175], [3.566, 9.048, 7.152], [8.656, 3.864, 7.152], [8.635, 9.039, 7.175], [0.53, 1.069, 7.623], [0.549, 6.253, 7.612], [5.638, 1.069, 7.612], [1.954, 4.843, 8.177], [2.099, 10.181, 8.123], [7.044, 10.027, 8.177], [4.388, 2.43, 8.391], [4.289, 7.537, 8.395], [9.378, 2.353, 8.395], [9.478, 7.615, 8.391], [0.522, 3.825, 9.131], [0.742, 8.957, 9.11], [8.045, 1.078, 9.3], [3.146, 3.773, 9.807], [3.139, 8.973, 9.746], [8.236, 8.957, 9.807], [2.895, 2.217, 11.192], [1.47, 8.642, 11.05], [3.356, 5.413, 11.163], [8.446, 0.229, 11.163], [2.919, 1.314, 9.249], [2.956, 6.262, 9.3], [10.572, 1.498, 10.705], [3.053, 7.458, 12.536], [2.785, 0.061, 12.413], [5.62, 6.253, 7.623], [7.188, 4.997, 8.123], [5.831, 3.773, 9.11], [5.611, 9.009, 9.131], [8.009, 6.498, 9.249], [6.559, 3.457, 11.05], [9.731, 3.955, 11.144], [8.228, 3.788, 9.746], [10.409, 6.485, 10.709], [4.629, 3.811, 12.551], [11.801, 4.071, 12.499], [7.874, 5.245, 12.413], [9.718, -1.373, 12.551], [8.142, 2.273, 12.536], [5.319, 1.3, 10.709], [7.984, 7.402, 11.192], [4.641, -1.229, 11.144], [6.712, -1.113, 12.499], [5.482, 6.682, 10.705]], "held_atoms": [0, 1, 2, 3, 4, 5, 6, 7, 8, 9, 10, 11, 12, 13, 14, 15, 16, 17, 18, 19, 20, 21, 22, 23], "kicked_atoms": [68], "direction_of_the_kick": [0, 0, 1], "moves_of_over_0.2_Å_by_the_end_of_the_trial_at_21.3_eV": {"O 26": [-0.1, 0.05, 0.17], "O 28": [-0.17, 0.13, 0.12], "O 44": [-0.35, -0.19, -0.09], "O 46": [-0.21, -0.07, 0.1], "O 48": [-0.03, -0.19, 0.14], "O 50": [-0.04, -0.05, 0.41], "O 52": [-0.22, -0.21, 0.21], "O 53": [-0.19, -0.1, 0.17], "O 54": [-0.27, 0.02, 0.19], "Hf 57": [-0.12, 0.24, -0.01], "Hf 58": [-0.14, 0.06, 0.69], "Hf 59": [-0.22, 0.0, 0.08], "Hf 60": [0.07, -0.07, 0.37], "Hf 61": [-0.2, 0.02, 0.02], "O 62": [0.41, -0.55, -0.3], "O 63": [-0.09, -0.19, -0.07], "O 64": [0.01, -0.2, 0.29], "O 65": [0.17, 0.22, 0.07], "O 67": [0.04, -0.29, 0.19], "Hf 68": [0.45, 1.62, 6.42], "Hf 69": [0.02, -0.73, -0.43], "Hf 70": [-0.25, -0.2, 0.28], "Hf 71": [-0.03, -0.28, 0.14], "O 73": [-0.34, 0.3, 0.1], "S 74": [0.16, -0.19, 0.55], "S 75": [0.03, 0.55, -0.04], "S 76": [-0.47, 5.41, 6.02], "O 79": [0.55, -0.12, 0.32], "O 80": [0.06, 0.11, 0.16], "O 81": [0.12, -0.26, 0.26], "Hf 82": [0.56, -0.03, 0.32], "Hf 83": [0.39, -0.7, 1.28], "O 84": [0.7, -0.41, 0.92], "S 85": [0.51, -1.01, 0.25], "S 86": [0.51, 0.78, 4.2], "S 87": [1.13, -0.3, 0.63], "S 88": [-0.15, -0.02, 0.56], "S 89": [0.16, -0.53, -0.23], "S 90": [-0.01, -0.39, 0.74], "S 91": [0.12, 0.09, 0.55], "Hf 92": [-0.02, -0.29, 0.17], "Hf 93": [0.08, 0.26, -0.12], "S 94": [-0.05, -0.29, 0.04], "S 95": [-0.14, -0.27, 0.03]}}, "run_times": ["r²SCAN relaxation in VASP (96 atoms): 612 s on 16 vCPUs (AMD EPYC).", "single point in VASP (r²SCAN), 7 runs (92 to 96 atoms): 131 to 1,332 s each on 16 vCPUs (AMD EPYC, Intel Xeon).", "single points of a free atom or molecule in VASP, in several spin states (r²SCAN), 4 runs (1 to 4 atoms): 110 to 712 s each on 16 vCPUs (AMD EPYC, Intel Xeon).", "a leg of a r²SCAN trajectory in VASP, 16 runs (96 atoms): 1,918 to 5,336 s each on 16 vCPUs (AMD EPYC, Intel Xeon).", "single points in VASP (r²SCAN, r²SCAN+rVV10, PBEsol, RPBE), 2 runs (95 to 96 atoms): 297 to 393 s each on 16 vCPUs (AMD EPYC, Intel Xeon).", "single points of a free atom or molecule in VASP, in several spin states (r²SCAN, r²SCAN+rVV10, PBEsol, RPBE) (1 atoms): 642 s on 16 vCPUs (AMD EPYC).", "r²SCAN single point in VASP, with Bader's charges by critic2 (96 atoms): 207 s on 16 vCPUs (AMD EPYC).", "single points in VASP (r²SCAN, HSE06), 2 runs (95 to 96 atoms): 717 to 2,688 s each on 16 vCPUs (AMD EPYC).", "single points of a free atom or molecule in VASP, in several spin states (r²SCAN, HSE06) (1 atoms): 798 s on 16 vCPUs (Intel Xeon)."]}